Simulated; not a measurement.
{"step": "Rh(C2H4)2(Cp)* → Rh(C2H4)(Cp)* + C2H4*", "covered_by": "O*, 16 in the cell, or 10.2 a nm²", "abbreviations": {"Cp": "cyclopentadienyl, C5H5"}, "face": "Rh(111)", "about": "Part of a network of reactions for the thermal atomic layer deposition of Rh on itself. The slab was cut from the crystal at rev-vdW-DF2's lattice (a = 3.811 Å), and is 6.6 Å thick, with its lowest 50% of atoms held. In rev-vdW-DF2's tests of this slab with Cl, CO and an adatom, a finer k-mesh than the energies' moved an energy of adsorption by up to 0.01 eV (0.6%), a wider cell (where the site was the same) by 0.04 eV (2.1%), and more held layers by 0.06 eV (3.0%), where the percentages are of those energies' mean size. The clean slab has no moment in rev-vdW-DF2, but r²SCAN+rVV10 has a magnetic state that is 3 meV an atom lower, which isn't used.", "method": "Plane-wave PAW DFT in our DFT code. rev-vdW-DF2 made the structures and vibrations, from starts that learned potentials proposed, and r²SCAN+rVV10, optB88-vdW and RPBE are single points on those structures. optB88-vdW is close kin to rev-vdW-DF2, so their agreement shows little. RPBE has no dispersion, so it binds large fragments too weakly, to the slab and to each other. A star marks what is adsorbed. Energies are electronic, with no zero-point energy unless they say so. PET-MAD ran with D3 dispersion. The slab is Rh100, with its lowest 50 atoms held, in a cell of 1.57 nm² by 27.5 Å, with a dipole correction. Its k-mesh is 2×2 shifted for structures and 3×3 for energies, which are extrapolated from a Gaussian smearing of 0.2 eV. Each energy had a search for lower electronic states. rev-vdW-DF2's also tested for a magnet, and the other methods have spin only where it found one. In a bond or a structure the slab's atoms are marked (s) and the layer's (l), and z is from the slab's highest atom under the layer alone. Atoms count as bonded within 1.22 times the sum of their covalent radii plus 0.1 Å, and hollows of different stacking aren't told apart. Wavenumbers are with the slab held still, so by the reduced mass the stretch of a bond to one of its atoms is too low, by up to about half where that atom is much the lighter. The layer is held still too, so the stretch of a heavy atom's bond to one of its light atoms can be several times too low. The layer's copies are spectators, and whatever the equation names is added to them. Every structure has that same count, which stay whole on the slab but are arranged anew, and its energy is taken against the layer alone, as its own search arranged it, which needn't be the lowest way. What is added can squeeze the spectators into the rest of a small cell, which can cost more than on a wide face at this coverage. Only a metal atom that is added, bare or in a complex, may bond to spectators, and not if one of its ligands is their like. Any other bond to one counts as another species, and so as another step. Whether such a layer would form, or last at a process's temperature, isn't tested here. Each reactant and product is at its lowest found, in a cell of its own with the whole layer. But Rh(C2H4)2(Cp)* was sought by landing the free molecule, so a lower form may lie behind a barrier. A path may pass through such a form, and the values still count from the given one.", "the_layer_alone_in_rev-vdW-DF2": {"copies_by_their_bonds": {"O to 3 Rh": 16}}, "search": "The learned potential PET-MAD began 32 scans, tried tops in 64 further arrangements of the spectators, and refined the lowest. DFT tried 3 of its lowest paths, and a lower one may exist. Moves between sites, of the spectators too, are taken to be faster than the step.", "known_errors": ["Against 15 barriers of small molecules on Ru, Rh, Ir and NiAl, derived from measurements (three are those of functionals that match molecular beams, one of them RPBE), the mean absolute error was 0.41 eV (46% of the mean size) in rev-vdW-DF2, 0.50 (55%) in r²SCAN+rVV10, 0.35 (39%) in optB88-vdW and 0.16 (18%) in RPBE. On average rev-vdW-DF2 put the 7 from the gas 0.56 eV (77%) too low, the 5 splittings on the surface 0.29 eV (31%) too low and the 3 recombinations 0.28 eV (22%) too high. In rev-vdW-DF2, 29 differences between them of over 0.2 eV (0.87 on average) were 58% off, and 86% had the right sign. So rev-vdW-DF2 missed our pass mark (0.2 eV and 25%, with differences under 50% off and 85% right in sign). RPBE met it. Trends between faces are barely tested. No measured case had a halogen, a precursor or a large ligand, or was on Mo or a silicide.", "In all 26 whole reactions that were checked against tabulated enthalpies (of metal halides, carbonyls and RuO₄), all four methods put the way from the gaseous precursor to the film too far uphill, by a mean 1.6 to 1.9 eV a molecule (47% to 57% of the mean size). Their spread doesn't show this error, and how it's shared among the steps is unknown.", "That check is of clean faces. Among spectators only two values were checked, water's binding among O on Ru and CO's barrier to burning among O on Rh (with 0.44 of a layer, against the measured 0.5), and the mean absolute error was 0.18 eV (20% of the mean size) in rev-vdW-DF2, 0.33 (37%) in r²SCAN+rVV10, 0.18 (21%) in optB88-vdW and 0.27 (30%) in RPBE. These are too few for a pass.", "A lower arrangement may exist. A fragment that is no step's reactant has seldom had such a start.", "Of 161 random states and tops on covered faces, a search twice as long from another seed found one lower by over 0.1 eV for 29 (18%), by 1.12 eV at most, and only a higher one for 25. It found one for 1 of the 2 that had none.", "In 14 random cases with no spin in the narrower cells, VASP's r²SCAN+rVV10 gave the saddles' heights over their two ends within 0.008 eV of this program's on average (1.0% of their mean size), and 0.04 eV at worst."], "outcome": "The top is a saddle that was converged on DFT's forces, with a negative curvature along its mode. DFT relaxations from its two sides gave the structures before and after it. Those could stop at 0.05 eV/Å, so either may be a shelf and no true minimum.", "top_above_the_reactants_eV": {"covered": {"rev-vdW-DF2": 0.44, "optB88-vdW": 0.38, "RPBE": 0.49}, "clean": {"r²SCAN+rVV10": 1.58, "optB88-vdW": 1.51, "RPBE": 1.5}}, "top_above_the_free_molecule_eV": {"covered": {"rev-vdW-DF2": -0.72, "r²SCAN+rVV10": -0.94, "optB88-vdW": -1.06, "RPBE": 0.94, "range": "2.00 eV, 219% of their mean size (0.34 eV without RPBE)", "signs": "differ, but only by RPBE's"}, "clean": {"r²SCAN+rVV10": -0.19, "optB88-vdW": 0.13, "RPBE": 1.76}}, "rise_of_the_top_from_the_clean_face_eV": {"r²SCAN+rVV10": -0.75, "optB88-vdW": -1.19, "RPBE": -0.82, "signs": "agree"}, "rates": {"about": "By transition-state theory, at kT/h over the highest in free energy of the top and the two sides, with no tunnelling, diffusion or count of equivalent paths. Where two fragments meet, a constant is per site, and is to be multiplied by both coverages. The adsorbate's atoms vibrate harmonically on a rigid slab, with imaginary modes and those under 50 cm⁻¹ raised to that, which understates the entropy of what is loosely bound. They leave out the layer's own vibrations and the entropy of its arrangements. The products apart have no energy here, so no rise to them is counted.", "°C": [200, 300, 400], "forward": {"rev-vdW-DF2_zero_point_change_to_the_top_eV": -0.06, "rev-vdW-DF2_prefactor_over_the_top_at_300_°C_per_s": "1.9e+13", "log10_rate_constant_per_s": {"rev-vdW-DF2": [9.1, 9.9, 10.4], "r²SCAN+rVV10": [8.9, 9.7, 10.3], "optB88-vdW": [9.7, 10.4, 10.9], "RPBE": [8.6, 9.5, 10.1], "range": [1.1, 0.9, 0.8], "range_without_RPBE": [0.8, 0.7, 0.6]}}, "from_the_gas": {"about": "Of an ideal gas that is trapped at every collision, and then either leaves or takes this step, on 15 sites a nm². It assumes a free way to where the path begins, which may be a ready hole in the layer, so the real chance may be orders of magnitude lower.", "collisions_per_site_and_s_at_10_Pa": [5400.0, 4900.0, 4500.0], "log10_chance_per_collision_if_the_way_in_is_free": {"rev-vdW-DF2": [0.0, 0.0, -0.1], "r²SCAN+rVV10": [0.0, 0.0, 0.0], "optB88-vdW": [0.0, 0.0, 0.0], "RPBE": [-15.1, -13.1, -11.7], "range": [15.1, 13.1, 11.7], "range_without_RPBE": [0.0, 0.0, 0.1]}}}, "in_rev-vdW-DF2": {"apart": {"Rh(C2H4)2(Cp)*": "no bond to the slab"}, "along_the_path": {"before": {"eV_against_the_top_on_the_structures_mesh": -0.31, "parting_Rh1–C11_Å": 2.24, "bonded": "no bond to the slab; Rh to a spectator's O"}, "top": {"eV_against_the_top_on_the_structures_mesh": 0.0, "parting_Rh1–C11_Å": 2.67, "bonded": "no bond to the slab; Rh to a spectator's O"}, "after": {"eV_against_the_top_on_the_structures_mesh": -0.2, "parting_Rh1–C11_Å": 4.82, "bonded": "no bond to the slab; Rh to a spectator's O"}}, "at_the_top": {"bonds_to_the_slab_Å": "none, and the nearest contact is 2.68 Å", "own_bonds_Å": {"Rh1–C2": 2.2, "Rh1–C5": 2.21, "C2–C5": 1.39, "C8–C11": 1.35, "Rh1–C14": 2.27, "Rh1–C16": 2.19, "C14–C16": 1.42, "Rh1–C18": 2.17, "C16–C18": 1.45, "Rh1–C20": 2.23, "C18–C20": 1.42, "Rh1–C22": 2.24, "C14–C22": 1.42, "C20–C22": 1.44}, "bader_charge_e": 1.09, "bader_charges_e": {"Rh1": 0.73, "C2": -0.07, "C5": -0.1, "C8": -0.03, "C11": -0.06, "C14": -0.04, "C16": -0.06, "C18": -0.08, "C20": -0.06, "C22": -0.08}, "work_function_eV": {"the_layer_alone": 6.56, "with_it": 4.4}, "wavenumbers_cm-1": "60i 39 53 56 78 87 101 112 124 135 142 164 191 198 268 296 308 336 356 421 532 547 647 797 800 804 806 815 823 856 898 918 928 936 946 964 974 983 1003 1006 1037 1040 1106 1191 1200 1240 1249 1316 1332 1336 1393 1413 1415 1425 1504 1582 3023 3037 3044 3049 3112 3116 3124 3134 3142 3145 3148 3152 3161", "to_the_nearest_spectators_Å": ["Rh1–O(l) 2.04", "H4–O(l) 2.26", "H6–O(l) 2.26"]}}, "notes": ["Rh(C2H4)2(Cp)* is bound differently on the clean face (C to 1 Rh (×5)), so the two faces' values are of unlike states.", "In RPBE the reactant lies above the free molecule at this structure, so barriers and rates from that state mean little there."], "doubts": ["The barrier to getting through the layer from the gas has no estimate here, and may be what limits this step.", "Some of these results are doubtful; see the notes after them."], "notes_on_the_results": {"doubts": ["Rh(C2H4)2(Cp)* has no bond to the surface, but a Bader charge of +0.88 e in rev-vdW-DF2. The energy of such a transfer of charge depends on the cell's area, and these functionals tend to overstate it."]}, "run_times": ["a search for a fragment's layers with the learned potential PET-MAD (133 atoms): 1,316 s on 16 vCPUs (AMD EPYC).", "anneals by molecular dynamics, and relaxations with a learned potential, and not DFT (116 atoms): 147 s on one shared H100.", "relaxations with a learned potential, and not DFT (116 atoms): 1 s on one shared H100.", "rev-vdW-DF2 relaxation of a slab in our DFT code, 4 runs (116 atoms): 80 to 96 s each on 16 vCPUs (AMD EPYC).", "rev-vdW-DF2 single point on a slab in our DFT code, with a search for lower electronic states, 4 runs (116 to 139 atoms): 58 to 3,213 s each on 16 vCPUs (AMD EPYC, Intel Xeon).", "a search for a fragment's poses with the learned potential PET-MAD (123 atoms): 1,338 s on 16 vCPUs (AMD EPYC).", "a search for a step's saddles with the learned potential PET-MAD, 2 runs (123 to 139 atoms): 3,939 to 4,425 s each on 16 vCPUs (AMD EPYC, Intel Xeon).", "a search for a fragment's poses among spectators with the learned potential PET-MAD (139 atoms): 681 s on 16 vCPUs (AMD EPYC).", "rev-vdW-DF2 search for a saddle and its ends in our DFT code, with the learned potential PET-MAD choosing the steps (139 atoms): 3,413 s on 16 vCPUs (AMD EPYC).", "r²SCAN+rVV10 single point on a slab in our DFT code, with a search for lower electronic states, 2 runs (116 to 139 atoms): 560 to 979 s each on 16 vCPUs (AMD EPYC, Intel Xeon).", "optB88-vdW single point on a slab in our DFT code, with a search for lower electronic states, 2 runs (116 to 139 atoms): 154 to 255 s each on 16 vCPUs (AMD EPYC).", "RPBE single point on a slab in our DFT code, with a search for lower electronic states, 2 runs (116 to 139 atoms): 140 to 184 s each on 16 vCPUs (AMD EPYC, Intel Xeon).", "rev-vdW-DF2 force constants of an adsorbate by finite differences in our DFT code, 4 runs (139 atoms): 1,521 to 2,206 s each on 16 vCPUs (AMD EPYC, Intel Xeon)."]}